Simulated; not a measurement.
{"formula": "MgNi2O4", "space_group": "I4_1/a", "property": "magnetic ordering temperature, exchange couplings and magnons", "method": {"name": "r²SCAN+U (U = 2.4 eV on Ni) fit to collinear orders' energies, with a classical Monte Carlo", "program": "The DFT code and UppASD 6.0.2", "known_error": "On oxides and fluorides with a U it was mostly too low, and came within a quarter of the measured ordering temperature for 7 of 9 in our first test but only 1 of 11 in a second, where it gave 0.1 to 2 times the measured one, and it was far too high for a ferromagnetic iodide."}, "notes": ["The couplings are from the energies of collinear orders, with the relaxed crystal held. 21 runs were made, in cells of up to 28 atoms. The k-meshes have 64 to 125 points.", "The magnons are from linear spin-wave theory without anisotropy.", "The Curie–Weiss temperature is much rougher than an ordering temperature, and can have the wrong sign where couplings compete.", "A coupling's neighbours are the number of such pairs that an atom of its first site has, on average.", "With the same couplings, quantum spins S would have mean-field and Curie–Weiss temperatures (S + 1)/S times as large as these classical ones.", "With a U the couplings and magnons may still be too strong. Classical spins order too low, which can hide that in the temperature.", "The remaining notes are on the crystal's structure and ground state.", "In our tests on oxides, the gap in r²SCAN with a U missed measured ones by 0.5 eV on average, and was about as often too wide as too narrow.", "r²SCAN+U can choose the wrong magnetic order, or give one to a crystal that really has none."], "structure": {"origin_choice": 2, "cell": {"a": 5.872, "c": 8.059}, "sites": [["Mg", "4a", 0, 0.25, 0.125], ["Ni", "8d", 0, 0, 0.5], ["O", "16f", 0.0266, 0.0213, 0.7339]], "relaxed_in": "r²SCAN+U (U = 2.4 eV on Ni)", "starting_structure": "a calculated one from the Materials Project"}, "values": {"curie_temperature_K": 45, "mean_field_temperature_K": 53, "curie_weiss_temperature_K": 53, "model_keeps_the_order": true, "magnon_bandwidth_meV": 42, "spin_wave_stiffness_meV_Å2": 98, "exchange_stiffness_pJ_per_m": 1.1, "mean_spins_with_what_they_induce_μB": {"Ni": 1.0}, "chief_couplings": [{"pair": "Ni–Ni", "distance_Å": 2.89, "neighbours": 4, "J_meV": 1.37}, {"pair": "Ni–Ni", "distance_Å": 2.94, "neighbours": 2, "J_meV": 0.61}, {"pair": "Ni–Ni", "distance_Å": 4.99, "neighbours": 4, "J_meV": 0.03}, {"pair": "Ni–Ni", "distance_Å": 5.06, "neighbours": 4, "J_meV": 0.14}, {"pair": "Ni–Ni", "distance_Å": 5.06, "neighbours": 4, "J_meV": 0.04}, {"pair": "Ni–Ni", "distance_Å": 5.79, "neighbours": 2, "J_meV": 1.16}, {"pair": "Ni–Ni", "distance_Å": 5.79, "neighbours": 2, "J_meV": 0.3}, {"pair": "Ni–Ni", "distance_Å": 5.79, "neighbours": 2, "J_meV": -0.18}, {"pair": "Ni–Ni", "distance_Å": 5.87, "neighbours": 2, "J_meV": 1.02}, {"pair": "Ni–Ni", "distance_Å": 5.87, "neighbours": 2, "J_meV": 0.43}, {"pair": "Ni–Ni", "distance_Å": 6.39, "neighbours": 4, "J_meV": 0.18}]}, "ground_state": {"method": "r²SCAN+U", "program": "dft", "energy_above_hull_meV_per_atom": 33, "magnetic_order": "ferromagnetic"}, "notes_on_the_results": {"notes": ["They are fitted to E = −Σ J e·e over pairs of unit vectors, so a positive J favours parallel spins. There are 13 couplings, out to 6.6 Å, which take in those of longer bonds. Of the couplings, 2 are too small to tell from none, and taken as none. The fit misses the energies by 0.04 meV per spin, where those energies span 9.7 meV per spin.", "All of one atom's couplings add up to: Ni +13.8 meV.", "In the model this order is stable against every small turn, so no spiral, canting or other order lies lower.", "The remaining notes are on the crystal's structure and ground state.", "Another structure of this formula, one from our own calculations in space group Imma, lies 30 meV per atom below the crystal."]}, "run_times": {"this_property": ["r²SCAN+U single point, 2 runs (14 atoms, 5×5×5 k-mesh, spin-polarised): 29 to 61 s each on 4 vCPUs (AMD EPYC).", "r²SCAN+U single point, 19 runs (spin-polarised): from 14 s (14 atoms, 5×5×5 k-mesh) to 2.1 min (28 atoms, 75 k-points) on 16 vCPUs, summing to 16 min.", "UppASD, classical Heisenberg Monte Carlo temperature scan with the model's ground state and spin waves (4 spins and 64 couplings per cell, supercells of some thousands of spins): 15 s on 16 vCPUs (Intel Xeon).", "Together these used 4.4 vCPU-hours."]}}